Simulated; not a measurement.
{"film": "Ir", "face": "Ir(211)", "precursor": "Ir(CH2CHCH2)3", "co_reactants": ["O2"], "about": "A calculated cycle of thermal atomic layer deposition (ALD), in growth on one face of the film itself, so it says nothing of nucleation on another material. Its values are calculated, and use a measurement only where they say so. The precursor and the process may never have been tried, and volatility wasn't calculated. * marks an adsorbed species, (g) a gas and (s) a solid. Formulas show which atoms are joined, and no multiple bonds.", "caveat": "In rev-vdW-DF2's tests of this slab with Cl, CO and an adatom, a finer k-mesh than the energies' moved an energy of adsorption by up to 0.008 eV (0.4%), a wider cell (where the site was the same) by 0.009 eV (0.5%), and more held layers by 0.02 eV (1.2%), where the percentages are of those energies' mean size.", "series": ["Thermal ALD on Ir(211) with O2, in which the metal's precursor changes", "Thermal ALD on Ir(211) from Ir(CH2CHCH2)3, in which the co-reactant changes", "Thermal ALD from Ir(CH2CHCH2)3 and O2, in which the film or its face changes"], "conditions": "Ir(CH2CHCH2)3 at 10 Pa for 2 s, then O2 at 100 Pa for 10 s, each followed by 5 s in vacuum.", "method": {"slab": "The slab was cut from the crystal at rev-vdW-DF2's lattice (a = 3.859 Å), and is 8.5 Å thick, with its lowest 50% of atoms held. It has (111) terraces three atoms wide, between (100) steps.", "dft": "Plane-wave PAW DFT in our DFT code. Each adsorbed fragment and each step was calculated alone on a slab about 11 to 14 Å wide. Learned potentials proposed poses and paths, and rev-vdW-DF2 gave the structures and the adsorbates' harmonic vibrations. r²SCAN+rVV10, optB88-vdW and RPBE are single points on those. optB88-vdW is close kin to rev-vdW-DF2, so their agreement shows little. RPBE has no dispersion, and can leave a molecule unbound on those structures, which acts as a false barrier to its landing, so its kinetics means little for bulky precursors.", "network": "The steps were listed by rule: the loss of each ligand, the scissions of small fragments, chosen transfers of H and of ligands, and the ways to volatile products. A step outside that list may be faster. A metal complex or silane that any of our cycles doses is taken only in the pose in which it lands, even where a step makes it on the face. Some have a form that is lower by 0.2 to about 2 eV, so such a step can be far too slow. A larger ligand breaks down only by the one or two routes that a rough search with the learned potential PET-MAD found easiest, and takes H in one order. That choice matters: for one Ru precursor, adding other cycles' carbon fragments cut the growth 7 to 600 times, and the precursor's own deposition thousands of times.", "rates": "Harmonic transition-state theory, on the adsorbates' own modes less a saddle's lowest, with those under 50 cm⁻¹ raised to that, and ideal gases with their full entropy. There's no tunnelling, and equivalent paths count once. Diffusion and a molecule's landing in its adsorbed state are assumed to have no barrier. An atom joins or leaves a solid, with no barrier, as a bare adatom. On a flat face a lone one usually lies well above the solid, so the last ligand may leave more easily at a real step or island. A metal atom can also do so with one of the face's O, as at a kink, and in a further run with one halogen. Either can give etching, which may or may not be real. Where DFT's layers of a compound film's own elements, or of Al or Zn, gather into islands, atoms also pass straight between those and the solids, which can speed etching as well as growth, though a step's values are a lone adatom's. Other atoms first have to leave theirs.", "simulation": "Our own mean-field rate equations, with 15 sites a nm² and nothing fitted to measurements, ran from the clean face for up to 100 cycles. Residues can go on building up for thousands, so even a growth that isn't marked as still changing may later fall, or stop. By-products never return, one with a metal, Si or B but no C or H leaves no faster than its vapour pressure in that functional allows (where it isn't also a reactant, and the calculated solids and 100 Pa of O2 can make it up; RPBE's is often many powers of ten above the others', and can give false etching), and the face keeps its structure. In a cycle, residues stay on top and block the face, and a solid that their chemical potentials favour is only noted. The precursor was also run by itself, on the steps that all its cycles on this face share, and once more with its metal's carbides, nitrides, oxides and phosphides free to grow and one atomic layer of the film within reach. Any carbon of its own can also become graphite, with no barrier, in a third such run, and in no other. In those three its own O, and its N except on a nitride, are crowded as its other fragments are. No other solid has a surface of its own, so the model can miss the growth of an oxide that ends a real window. The cycles ended sooner only where they repeated exactly, or were very slow to integrate. Any others are marked as still changing if their deposit varied by over 5% plus 0.005 atoms a nm² in the last 30, unless they swing. A swing's mean can depend on the time steps. Bare foreign adatoms that are under 1e-20 a site name no solid, unless the face also holds islands of them, or bare carbon chains.", "crowding": "A fragment's binding weakens as in DFT's layers of it, or of one with the same two or more atoms other than H, and steeply beyond the densest, which a small cell can make too sharp for a large ligand. Any other, and NH3, is raised by the layer's spreading pressure times its van der Waals footprint, and if it's volatile by at most its binding. Any attraction in DFT's layers is left out, unless single atoms gather into islands. A gas with a calculated vapour pressure counts as volatile above 1e-4 Pa, a sharp switch that can itself start or stop the growth. Only this cycle's own layers lend their curves, so another cycle on this face may crowd the same fragment differently. A molecule that may lie on top of the layer takes almost no room, so one that evaporates slowly can pile up past a layer. A metal complex's saddle is raised as its reactants are, and any other by the mean of its two sides. There are no hydrogen bonds between unlike species, so NH3 and H2O are hindered too much. In 5678 of our rev-vdW-DF2 calculations of a fragment or a saddle in a layer of another, made after this rule was chosen, the mean rise was 0.52 eV, and 0.80 eV by this rule, whose mean error was 0.50 eV (77% of the rises' mean size). 40% of those layers were of O, CO, Cl or F, and 75% on pure metals. A full layer can jam, since a step's products need their whole size in it, which can give a false lack of growth. Growth can be very sensitive to those sizes: making one residue 7% smaller cut one cycle's a hundredfold, and giving fragments that differ only in H their own sizes, in place of one, moved some onsets by over 200 K, in several functionals alike. The model also assumes that H crowds only H, that bare metal atoms crowd only each other, that a co-reactant's own O, N, halogen, Si, B, Al or Zn species crowd only each other (but for O beside a halide or oxide precursor), and that all the rest crowd each other. In DFT's layers those groups do crowd each other. The assumption stands in for a real layer's defects and for reactions on top of it, so the groups' amounts can add up to more than a real face holds. One further run has a single group. Where a layer was calculated in two cells, and its lone fragment binds more strongly in the wider one than in the narrower, that gain is left out, as is any smaller repulsion."}, "checks_against_measurements": ["This model missed our pass mark against published processes (70% of each outcome right, and temperatures within 50 K, better than guessing their median and 75% in order). So did an earlier version, whose cases guided its changes. It ran at its own doses, on flat faces, and is fitted to no case, but wasn't built blind to any. Growth counted, self-limited or not, at any temperature that the paper tried, unless one foreign solid stayed favoured. The figures are rev-vdW-DF2's. Its new cases are too few for a pass. Of 6 processes that grew the metal, it grew it in 3, but all of those are just old cases with one more dose. In 6 that grew an oxide or a nitride, it grew no metal, but nothing else either. For 7 precursors, its temperatures of decomposition were a mean 219 K from the published ones (42% of the absolute temperature; +162 K with its sign), or 120 K (23%; +40 K) if their carbon can become graphite, against 85 K for guessing their median. Many of the published ones are only upper bounds, and one is disputed. On the old cases, which are no test of the changes, it grew the metal in 19 of the 24 that did (RPBE in 4, and rev-vdW-DF2 in 2 if every adsorbate crowds every other), and wrongly in 3 of the 11 that didn't. It was off by 78 K (16%; +58 K) in 18 lowest reported temperatures of growth, against 47 K for guessing, and by 267 K (50%; +255 K) in 8 of decomposition, or 126 K (24%; +37 K) with graphite, against 86 K. Temperatures outside 50 to 650 °C count as those ends, and without graphite 9 of the 15 precursors didn't decompose below 650 °C. Most of the processes that grew the metal burn the ligands of Ru, Rh or Ir, and none confirms the model's growth from a chloride, or of a silicide or an aluminide.", "Against the tabulated enthalpies of 26 whole reactions of 12 precursors (halides, carbonyls and RuO₄), for each molecule of precursor, the mean absolute error was 1.57 eV (47% of the mean size) in rev-vdW-DF2, 1.59 (47%) in r²SCAN+rVV10, 1.94 (57%) in optB88-vdW and 1.76 (52%) in RPBE. Every one was too far uphill in every method, so the methods' spread doesn't show this error. VASP repeated three of them in all but RPBE, and was a further 0.05 to 0.36 eV uphill (2% to 13% of the error). In rev-vdW-DF2, 93 differences between them of over 0.3 eV (5.1 on average) were 15% off, and 95% had the right sign. So rev-vdW-DF2 missed our pass mark (0.5 eV and 15%). For 3 that burn two precursors' ligands, the mean absolute error was 5.53 eV (8.9% of the mean size) in rev-vdW-DF2, 4.46 (7.1%) in r²SCAN+rVV10, 5.67 (9.1%) in optB88-vdW and 4.88 (7.8%) in RPBE. So rev-vdW-DF2 missed our pass mark (the same).", "Against 15 barriers of small molecules on Ru, Rh, Ir and NiAl, derived from measurements (three are those of functionals that match molecular beams, one of them RPBE), the mean absolute error was 0.41 eV (46% of the mean size) in rev-vdW-DF2, 0.50 (55%) in r²SCAN+rVV10, 0.35 (39%) in optB88-vdW and 0.16 (18%) in RPBE. On average rev-vdW-DF2 put the 7 from the gas 0.56 eV (77%) too low, the 5 splittings on the surface 0.29 eV (31%) too low and the 3 recombinations 0.28 eV (22%) too high. In rev-vdW-DF2, 29 differences between them of over 0.2 eV (0.87 on average) were 58% off, and 86% had the right sign. So rev-vdW-DF2 missed our pass mark (0.2 eV and 25%, with differences under 50% off and 85% right in sign). RPBE met it. Trends between faces are barely tested. No measured case had a halogen, a precursor or a large ligand, or was on Mo or a silicide.", "Against 9 binding energies of H, O and small molecules on Ru, Rh and Ir, derived from measurements, the mean absolute error was 0.33 eV (29% of the mean size) in rev-vdW-DF2, 0.49 (43%) in r²SCAN+rVV10, 0.33 (29%) in optB88-vdW and 0.29 (25%) in RPBE. In rev-vdW-DF2, all of them were too strong. RPBE's error is mostly that of NH₃ and two alkanes, which it binds too weakly or not at all. In rev-vdW-DF2, 7 differences between them of over 0.2 eV (0.61 on average) were 25% off, and 100% had the right sign. So rev-vdW-DF2 missed our pass mark (0.2 eV and 25%, with differences under 50% off and 85% right in sign). Trends between faces are barely tested. No measured case had a halogen, a precursor or a large ligand, or was on Mo or a compound."], "this_network": {"fragments": 65, "steps": {"with a saddle": 132, "with no saddle on their lowest proposed path": 1, "with an estimated top": 4}, "layers": 11}, "how_steps_are_given": "Each functional's list is the reaction energy and the barrier (electronic, in eV), and log10 of the rate constant per second at 200, 300 and 400 °C. All are for the bare face, and count from reactants that lie apart, so crowding changes them. A rate is the constant times each reactant's coverage, and a landing's is for one site at its dose's pressure. The bonds and the prefactor are rev-vdW-DF2's, and the prefactor goes with the electronic barrier at 300 °C. The lists of fastest steps rank only scissions, chosen transfers and desorption, and not additions or most other reverse steps, which may be faster.", "cycle": {"simulation": "rev-vdW-DF2's at 300 °C", "outcome": "self-limited growth", "its last cycle's balance for each Ir atom, to two figures, without traces but with side reactions, which an endless supply of gas can make huge": "Ir(CH2CHCH2)3(g) + 2 O2(g) → Ir(s) + 0.7 CH3CHCH2(g) + 1.7 CH2CCH2(g) + 1.2 CO2(g) + 0.17 C2H2(g) + 0.39 CO(g) + 0.82 H2(g) + 1.1 H2O(g)", "route": "One closed route along that cycle's net flows, for one unit of Ir. Others run beside it, so its net reaction needn't be the balance. On balance this route takes up no O2.", "net": {"reaction": "Ir(CH2CHCH2)3(g) → Ir(s) + 3/2 CH3CHCH2(g) + 3/2 CH2CCH2(g)", "electronic energy, and free energy at 200, 300 and 400 °C with each gas at 1 bar, in eV": {"rev-vdW-DF2": [0.55, -1.4, -1.78, -2.14], "r²SCAN+rVV10": [0.73, -1.22, -1.59, -1.96], "optB88-vdW": [0.48, -1.47, -1.84, -2.21], "RPBE": [0.07, -1.88, -2.26, -2.62]}, "agreement": "The functionals agree on the sign at 300 °C, where they differ by up to 0.67 eV, or 36% of its mean size.", "by_other_methods": {"about": "Enthalpy at 298 K, partly from measurement. The gases and the solid's free atoms are in each method, in Gaussians, with rev-vdW-DF2's vibrations. The atoms condense by their elements' measured enthalpies of sublimation (CRC Handbook, 2000), and a compound forms from its elements in rev-vdW-DF2. It has no spin–orbit coupling, whose lowering of a heavy atom would put deposition further downhill. No rate or simulation uses it. Against the tabulated enthalpies of 12 reductions of gaseous halides and oxides by H₂, the mean absolute error was 0.46 eV (20% of the mean size) in ωB97M-V, 0.55 (23%) in ωB97M(2) and 0.35 (15%) in CCSD(T). So ωB97M-V missed our pass mark (0.5 eV and 15%). On the 26 reactions by which the slabs' methods were checked, the mean absolute error was 0.72 eV (21% of the mean size) in ωB97M-V, 0.85 (25%) in ωB97M(2) and 0.32 (9.4%) in CCSD(T). On the 3 that burn ligands, the mean absolute error was 1.68 eV (2.7% of the mean size) in ωB97M-V, 1.68 (2.7%) in ωB97M(2) and 0.32 (2.1%) in CCSD(T) (on the 1 that gave a value). No scored case had Rh or Ir.", "enthalpy_at_25_°C_eV": {"CCSD(T)": 0.89, "ωB97M-V": 0.56, "ωB97M(2)": 1.5}}}, "doses": [{"dose": "Ir(CH2CHCH2)3", "sum": "Ir(CH2CHCH2)3(g) → Ir(s) + 3/2 CH3CHCH2(g) + 3/2 CH2CCH2(g)", "steps": [{"step": "Ir(CH2CHCH2)3(g) → Ir(CH2CHCH2)3*", "rev-vdW-DF2": [-5.52, 0.0, 3.7, 3.6, 3.6], "r²SCAN+rVV10": [-6.32, 0.0, 3.7, 3.6, 3.6], "optB88-vdW": [-5.32, 0.0, 3.7, 3.6, 3.6], "RPBE": [-2.86, 0.0, 3.7, 3.6, 3.6]}, {"step": "Ir(CH2CHCH2)3* → Ir(CH2CHCH2)2(CH2CHCH)* + H*", "rev-vdW-DF2": [-0.81, 0.16, 12.4, 12.6, 12.7], "r²SCAN+rVV10": [-0.82, 0.17, 12.3, 12.5, 12.6], "optB88-vdW": [-0.76, 0.18, 12.2, 12.4, 12.6], "RPBE": [-0.63, 0.16, 12.4, 12.5, 12.7], "bonds_at_the_saddle": "C–H 1.54 Å", "log10_prefactor": 14.0}, {"step": "Ir(CH2CHCH2)2(CH2CHCH)* → Ir(CH2CHCH2)2* + CH2CHCH*", "rev-vdW-DF2": [-0.72, 0.2, 11.0, 11.4, 11.7], "r²SCAN+rVV10": [-0.81, 0.2, 11.0, 11.4, 11.7], "optB88-vdW": [-0.75, 0.18, 11.2, 11.6, 11.8], "RPBE": [-1.04, 0.14, 11.6, 11.9, 12.1], "bonds_at_the_saddle": "Ir–C 2.62 Å", "log10_prefactor": 13.2}, {"step": "Ir(CH2CHCH2)2* → Ir(CH2CHCH2)* + CH2CHCH2*", "rev-vdW-DF2": [-0.7, 0.25, 10.3, 10.7, 11.0], "r²SCAN+rVV10": [-0.77, 0.17, 11.1, 11.4, 11.6], "optB88-vdW": [-0.69, 0.31, 9.7, 10.2, 10.6], "RPBE": [-0.97, 0.27, 10.0, 10.5, 10.9], "bonds_at_the_saddle": "Ir–C 2.45 Å", "log10_prefactor": 12.9}, {"step": "CH2CHCH* + H* → CH2CHCH2*", "rev-vdW-DF2": [0.09, 0.66, 5.9, 7.2, 8.1], "r²SCAN+rVV10": [0.15, 0.69, 5.6, 6.9, 7.8], "optB88-vdW": [0.02, 0.67, 5.7, 7.0, 7.9], "RPBE": [-0.06, 0.66, 5.9, 7.2, 8.0], "bonds_at_the_saddle": "C–H 1.49 Å", "log10_prefactor": 13.0}, {"step": "CH2CHCH2* → CH2CCH2* + H*", "times": "3/2", "rev-vdW-DF2": [0.14, 0.71, 6.2, 7.2, 8.0], "r²SCAN+rVV10": [0.11, 0.71, 6.1, 7.2, 8.0], "optB88-vdW": [0.2, 0.79, 5.3, 6.6, 7.4], "RPBE": [0.24, 0.81, 5.1, 6.3, 7.3], "bonds_at_the_saddle": "C–H 1.50 Å", "log10_prefactor": 13.5}, {"step": "CH2CCH2* → CH2CCH2(g)", "times": "3/2", "rev-vdW-DF2": [3.01, 3.01, -13.2, -7.8, -4.0], "r²SCAN+rVV10": [3.35, 3.35, -16.8, -10.8, -6.5], "optB88-vdW": [2.9, 2.9, -12.0, -6.8, -3.1], "RPBE": [2.08, 2.08, -3.3, 0.4, 2.9], "log10_prefactor": 18.7}, {"step": "CH2CHCH2* + H* → CH3CHCH2*", "times": "3/2", "rev-vdW-DF2": [0.81, 0.98, 2.5, 4.4, 5.7], "r²SCAN+rVV10": [0.98, 1.06, 1.7, 3.7, 5.1], "optB88-vdW": [0.72, 1.0, 2.4, 4.2, 5.5], "RPBE": [0.71, 0.96, 2.8, 4.6, 5.8], "bonds_at_the_saddle": "C–H 1.38 Å", "log10_prefactor": 13.0}, {"step": "CH3CHCH2* → CH3CHCH2(g)", "times": "3/2", "rev-vdW-DF2": [2.0, 2.0, -3.5, 0.1, 2.6], "r²SCAN+rVV10": [2.28, 2.28, -6.4, -2.3, 0.6], "optB88-vdW": [1.96, 1.96, -3.1, 0.5, 2.9], "RPBE": [1.1, 1.1, 6.1, 8.1, 9.4], "log10_prefactor": 17.7}, {"step": "IrO(CH2CHCH2)* → IrO* + CH2CHCH2*", "rev-vdW-DF2": [-1.02, 0.29, 9.9, 10.5, 10.9], "r²SCAN+rVV10": [-1.08, 0.3, 9.9, 10.4, 10.8], "optB88-vdW": [-1.03, 0.28, 10.1, 10.6, 11.0], "RPBE": [-1.27, 0.27, 10.2, 10.7, 11.0], "bonds_at_the_saddle": "Ir–C 2.24 Å", "log10_prefactor": 13.1}, {"step": "IrO* → Ir(s) + O*, as at a kink, with no saddle by assumption", "reaction_energy_eV": {"rev-vdW-DF2": -0.42, "r²SCAN+rVV10": -0.43, "optB88-vdW": -0.41, "RPBE": -0.21}}, {"step": "Ir(CH2CHCH2)* + O* → IrO(CH2CHCH2)*", "rev-vdW-DF2": [0.71, 1.14, 1.0, 3.1, 4.7], "r²SCAN+rVV10": [0.75, 1.25, -0.1, 2.2, 3.9], "optB88-vdW": [0.74, 1.09, 1.5, 3.6, 5.0], "RPBE": [0.89, 1.16, 0.8, 3.0, 4.5], "bonds_at_the_saddle": "Ir–O 2.94 Å", "log10_prefactor": 13.1}]}]}, "competing_reactions": {"fastest_steps_of_each_reactant_and_ligand": {"Ir(CH2CHCH2)3*": [{"step": "Ir(CH2CHCH2)3* → Ir(CH2CHCH2)2(CH2CHCH)* + H*", "values": "as above"}, {"step": "Ir(CH2CHCH2)3* → Ir(CH2CHCH2)2* + CH2CHCH2*", "rev-vdW-DF2": [-1.44, 0.21, 11.0, 11.4, 11.6], "r²SCAN+rVV10": [-1.48, 0.23, 10.7, 11.1, 11.4], "optB88-vdW": [-1.48, 0.19, 11.1, 11.5, 11.7], "RPBE": [-1.72, 0.16, 11.5, 11.8, 12.0], "bonds_at_the_saddle": "Ir–C 2.38 Å", "log10_prefactor": 13.2}, {"step": "Ir(CH2CHCH2)3* → Ir(CH2CHCH2)2(CH2CCH2)* + H*", "rev-vdW-DF2": [-0.86, 1.22, 1.6, 3.5, 4.9], "r²SCAN+rVV10": [-0.85, 1.19, 1.9, 3.8, 5.1], "optB88-vdW": [-0.81, 1.36, 0.1, 2.3, 3.9], "RPBE": [-0.82, 1.47, -1.1, 1.4, 3.1], "bonds_at_the_saddle": "C–H 1.54 Å", "log10_prefactor": 14.3}, {"step": "Ir(CH2CHCH2)3* → Ir(CH2CHCH2)3(g)", "rev-vdW-DF2": [5.52, 5.52, -39.9, -29.6, -22.4], "r²SCAN+rVV10": [6.32, 6.32, -48.4, -36.6, -28.4], "optB88-vdW": [5.32, 5.32, -37.8, -27.9, -20.9], "RPBE": [2.86, 2.86, -11.6, -6.2, -2.5], "log10_prefactor": 18.9}], "O2*": [{"step": "O2* → 2 O*", "rev-vdW-DF2": [-2.69, 0.01, 13.0, 13.0, 13.0], "r²SCAN+rVV10": [-2.9, 0.04, 12.7, 12.8, 12.8], "optB88-vdW": [-2.71, 0.0, 13.0, 13.1, 13.1], "RPBE": [-2.59, 0.0, 13.0, 13.1, 13.1], "bonds_at_the_saddle": "O–O 1.54 Å", "log10_prefactor": 13.1}, {"step": "O2* → O2(g)", "rev-vdW-DF2": [2.56, 2.56, -10.3, -5.6, -2.4], "r²SCAN+rVV10": [2.52, 2.52, -9.8, -5.3, -2.1], "optB88-vdW": [2.58, 2.58, -10.4, -5.7, -2.5], "RPBE": [1.97, 1.97, -4.0, -0.4, 2.0], "log10_prefactor": 16.9}], "CH2CHCH2*": [{"step": "CH2CHCH2* → CH2CHCH* + H*", "rev-vdW-DF2": [-0.09, 0.57, 7.5, 8.4, 8.9], "r²SCAN+rVV10": [-0.15, 0.55, 7.8, 8.5, 9.1], "optB88-vdW": [-0.02, 0.65, 6.7, 7.6, 8.3], "RPBE": [0.06, 0.72, 5.9, 7.0, 7.8], "bonds_at_the_saddle": "C–H 1.49 Å", "log10_prefactor": 13.3}, {"step": "CH2CHCH2* → CH2CCH2* + H*", "values": "as above"}, {"step": "CH2CHCH2* + O* → CH2CHCH* + OH*", "rev-vdW-DF2": [0.2, 1.75, -4.2, -1.2, 0.9], "r²SCAN+rVV10": [0.17, 1.88, -5.7, -2.4, -0.1], "optB88-vdW": [0.24, 1.79, -4.7, -1.6, 0.5], "RPBE": [0.33, 1.75, -4.2, -1.2, 0.9], "bonds_at_the_saddle": "C–H 1.48 Å, H–O 1.15 Å", "log10_prefactor": 14.1}]}, "the_precursor_alone": {"about": "One dose and purge of the precursor on the clean face at 400 °C, in rev-vdW-DF2's simulation.", "gases_given_off_less_taken_up_per_nm2": {"C2H2(g)": 240, "H2(g)": 190, "Ir(CH2CHCH2)3(g)": -67, "CH2CCH2(g)": 33, "CH3CHCH2(g)": 1.0}, "left_on_each_nm2": {"C2*": 5.6}, "one_of_its_routes": "Ir(CH2CHCH2)3(g) → Ir(s) + CH2CCH2(g) + 3 C2H2(g) + 5/2 H2(g)", "steps": [{"step": "Ir(CH2CHCH2)3(g) → Ir(CH2CHCH2)3*", "values": "as above"}, {"step": "Ir(CH2CHCH2)3* → Ir(CH2CHCH2)2(CH2CHCH)* + H*", "values": "as above"}, {"step": "Ir(CH2CHCH2)2(CH2CHCH)* → Ir(CH2CHCH2)2* + CH2CHCH*", "values": "as above"}, {"step": "Ir(CH2CHCH2)2* → Ir(CH2CHCH2)* + CH2CHCH2*", "values": "as above"}, {"step": "Ir(CH2CHCH2)* → Ir(CH2CHCH)* + H*", "rev-vdW-DF2": [-0.33, 0.49, 9.0, 9.7, 10.2], "r²SCAN+rVV10": [-0.41, 0.44, 9.6, 10.2, 10.6], "optB88-vdW": [-0.26, 0.56, 8.4, 9.2, 9.7], "RPBE": [-0.16, 0.68, 7.1, 8.1, 8.8], "bonds_at_the_saddle": "C–H 1.59 Å", "log10_prefactor": 14.1}, {"step": "Ir(CH2CHCH)* → Ir* + CH2CHCH*", "rev-vdW-DF2": [0.03, 0.76, 4.9, 6.3, 7.3], "r²SCAN+rVV10": [0.01, 0.81, 4.4, 5.9, 6.9], "optB88-vdW": [0.03, 0.74, 5.1, 6.5, 7.5], "RPBE": [0.09, 0.78, 4.7, 6.1, 7.2], "bonds_at_the_saddle": "Ir–C 2.82 Å", "log10_prefactor": 13.0}, {"step": "CH2CHCH2* → CH2CCH2* + H*", "values": "as above"}, {"step": "CH2CHCH* → CH2CHC* + H*", "times": "2", "rev-vdW-DF2": [-0.29, 0.87, 5.2, 6.6, 7.6], "r²SCAN+rVV10": [-0.41, 0.84, 5.5, 6.8, 7.8], "optB88-vdW": [-0.14, 0.98, 4.0, 5.6, 6.8], "RPBE": [-0.08, 0.97, 4.1, 5.7, 6.8], "bonds_at_the_saddle": "C–H 1.45 Å", "log10_prefactor": 14.2}, {"step": "CH2CCH2* → CH2CCH2(g)", "values": "as above"}, {"step": "CH2CHC* → CHCHC* + H*", "rev-vdW-DF2": [-0.61, 0.2, 11.9, 12.1, 12.3], "r²SCAN+rVV10": [-0.76, 0.12, 12.8, 12.9, 12.9], "optB88-vdW": [-0.56, 0.27, 11.2, 11.6, 11.8], "RPBE": [-0.57, 0.24, 11.5, 11.8, 12.0], "bonds_at_the_saddle": "C–H 1.44 Å", "log10_prefactor": 13.9}, {"step": "CH2CHC* → CH2CC* + H*", "rev-vdW-DF2": [-0.38, 0.42, 9.7, 10.3, 10.8], "r²SCAN+rVV10": [-0.5, 0.38, 10.2, 10.7, 11.1], "optB88-vdW": [-0.31, 0.49, 9.0, 9.8, 10.3], "RPBE": [-0.38, 0.43, 9.7, 10.3, 10.7], "bonds_at_the_saddle": "C–H 1.50 Å", "log10_prefactor": 14.1}, {"step": "CHCHC* → CHC* + CH*", "rev-vdW-DF2": [-0.16, 1.4, -1.1, 1.4, 3.2], "r²SCAN+rVV10": [-0.22, 1.37, -0.8, 1.6, 3.4], "optB88-vdW": [-0.1, 1.43, -1.5, 1.1, 2.9], "RPBE": [-0.15, 1.45, -1.6, 1.0, 2.8], "bonds_at_the_saddle": "C–C 2.07 Å", "log10_prefactor": 13.7}, {"step": "CH2CC* → CHCC* + H*", "rev-vdW-DF2": [0.33, 1.15, 2.6, 4.5, 5.9], "r²SCAN+rVV10": [0.26, 1.12, 2.9, 4.8, 6.1], "optB88-vdW": [0.41, 1.24, 1.6, 3.7, 5.2], "RPBE": [0.39, 1.21, 1.9, 4.0, 5.4], "bonds_at_the_saddle": "C–H 1.47 Å", "log10_prefactor": 14.6}, {"step": "CHCC* → CHC* + C*", "rev-vdW-DF2": [-0.69, 1.08, 1.4, 3.4, 4.8], "r²SCAN+rVV10": [-0.83, 1.05, 1.8, 3.7, 5.0], "optB88-vdW": [-0.66, 1.13, 0.9, 3.0, 4.4], "RPBE": [-0.62, 1.25, -0.3, 1.9, 3.5], "bonds_at_the_saddle": "C–C 2.10 Å", "log10_prefactor": 12.9}, {"step": "CH* + C* → CHC*", "rev-vdW-DF2": [-0.23, 1.12, 1.4, 3.5, 4.9], "r²SCAN+rVV10": [-0.16, 1.18, 0.8, 3.0, 4.5], "optB88-vdW": [-0.19, 1.12, 1.4, 3.4, 4.9], "RPBE": [-0.15, 1.17, 0.9, 3.0, 4.5], "bonds_at_the_saddle": "C–C 2.28 Å", "log10_prefactor": 13.3}, {"step": "CHC* + H* → C2H2*", "times": "3", "rev-vdW-DF2": [0.36, 0.86, 3.9, 5.5, 6.6], "r²SCAN+rVV10": [0.43, 0.92, 3.3, 5.0, 6.2], "optB88-vdW": [0.29, 0.86, 3.9, 5.5, 6.6], "RPBE": [0.38, 0.87, 3.8, 5.4, 6.6], "bonds_at_the_saddle": "C–H 1.50 Å", "log10_prefactor": 13.1}, {"step": "C2H2* → C2H2(g)", "times": "3", "rev-vdW-DF2": [3.42, 3.42, -18.4, -12.2, -7.8], "r²SCAN+rVV10": [3.82, 3.82, -22.6, -15.7, -10.8], "optB88-vdW": [3.21, 3.21, -16.2, -10.4, -6.3], "RPBE": [2.56, 2.56, -9.3, -4.6, -1.4], "log10_prefactor": 17.9}, {"step": "2 H* → H2*, with no saddle by assumption", "times": "5/2", "note": "Many starts of H2* fell apart as they relaxed on the learned potential PET-MAD, so the simulation lets it split and rejoin with no saddle, beside any path that has one. DFT didn't test that.", "reaction_energy_eV": {"rev-vdW-DF2": 1.48, "r²SCAN+rVV10": 1.76, "optB88-vdW": 1.35, "RPBE": 1.31}}, {"step": "H2* → H2(g)", "times": "5/2", "rev-vdW-DF2": [0.06, 0.06, 11.6, 11.6, 11.5], "r²SCAN+rVV10": [0.07, 0.07, 11.5, 11.5, 11.4], "optB88-vdW": [0.07, 0.07, 11.4, 11.4, 11.4], "RPBE": [-0.02, 0.0, 12.4, 12.2, 12.1], "log10_prefactor": 12.1}, {"step": "Ir* → Ir(s)", "reaction_energy_eV": {"rev-vdW-DF2": -0.52, "r²SCAN+rVV10": -0.51, "optB88-vdW": -0.49, "RPBE": -0.47}}]}, "by_thermodynamics": {"about": "Each reactant's most favourable overall reaction by itself or with the film, whatever its rate, among the calculated solids and this network's gases, by rev-vdW-DF2's free energy at 300 °C.", "Ir(CH2CHCH2)3": {"reaction": "Ir(CH2CHCH2)3(g) → Ir(s) + 21/4 C(s) + 15/4 CH4(g)", "electronic energy, and free energy at 200, 300 and 400 °C with each gas at 1 bar, in eV": {"rev-vdW-DF2": [-5.59, -7.32, -7.64, -7.96], "r²SCAN+rVV10": [-5.74, -7.47, -7.79, -8.11], "optB88-vdW": [-5.63, -7.36, -7.69, -8.0], "RPBE": [-5.03, -6.76, -7.09, -7.4]}, "agreement": "The functionals agree on the sign at 300 °C, where they differ by up to 0.70 eV, or 9% of its mean size."}, "O2": {"reaction": "Ir(s) + O2(g) → IrO2(s)", "electronic energy, and free energy at 200, 300 and 400 °C with each gas at 1 bar, in eV": {"rev-vdW-DF2": [-2.81, -1.81, -1.61, -1.41], "r²SCAN+rVV10": [-2.98, -1.98, -1.78, -1.58], "optB88-vdW": [-3.06, -2.06, -1.87, -1.67], "RPBE": [-1.8, -0.8, -0.61, -0.41]}, "agreement": "The functionals agree on the sign at 300 °C, where they differ by up to 1.26 eV, or 86% of its mean size."}}, "decomposition_in_the_gas": {"method": "Single points in Gaussian bases in our DFT code, on PBE0-D3(BJ) structures, for the single steps that a search with the learned potential OrbMol-v2 found likeliest. Saddles have transition-state theory's rates, and bonds that break without one a ceiling, from rejoining at every collision. The rates are for 10 Pa of the vapour in 100 Pa of N2, and are forward ones alone, so less is lost where the products rejoin. Surfaces, chains and routes of several steps aren't counted, and can be far faster. Against 5 measured rates of silanes' and aluminium alkyls' eliminations at high pressure, the rates were off by a mean factor of 18.1 in ωB97M-V, 19.8 in PBE0-D3(BJ) and 86.0 in r²SCAN-D4. As free-energy barriers, in ωB97M-V, 8 differences between them of over 0.2 eV (0.68 on average) were 29% off, and 100% had the right sign. So ωB97M-V missed our pass mark (tenfold, with differences under 50% off and 85% right in sign). No transition metal's rate was checked, nor the slowing at low pressure. These rates aren't in the simulation.", "Ir(CH2CHCH2)3": {"no_result": "It isn't given here."}, "O2": {"fastest_at_400_°C": "O2 → 2 O", "log10 of a ceiling on the calculated channels' forward rate per second at 200, 300 and 400 °C": {"ωB97M-V": [-48.3, -38.7, -32.0], "PBE0-D3(BJ)": [-49.1, -39.4, -32.5], "r²SCAN-D4": [-51.4, -41.2, -34.1], "ωB97M(2)": [-47.9, -38.4, -31.7], "CCSD(T)": [-45.8, -36.6, -30.2]}}}}, "simulated_growth": {"about": "Simulated every 25 °C. Growth is the metal's atoms a nm² in the last cycle, and counts from 0.15. It's unlimited, as in chemical vapour deposition, if it's over 30 or if a dose of the precursor by itself still deposits over a quarter as much after 200 to 1,900 s of it, on the shared steps, which lack any traps or routes that this cycle's add. That deposit may then still be changing, by tenfold or more. What one reactant deposits otherwise is named at about that share, and etching is a net loss of the metal. Such rates assume an endless supply of gas. Self-limited growth needn't be saturated, since the cycle may clear the residues that stop a reactant by itself. A window is where growth is self-limited, the metal's share of the deposit is within 9 at.% of the film's, the precursor doesn't go on depositing with its residues, and no foreign solid is named. One is named only if it's favoured at the end of every dose (in unlimited growth, of the precursor's), among the elements and the incomplete set of compounds, nearly all binary, that were calculated. The face also has to hold over one atom a nm² of each of its foreign elements, even if only in whole ligands, so a solid may be favoured within a window too. Of several, the one that gains most for each of its atoms is named, though another may be more stable. Where the cycles swing, and no solid passes that test in all of them, one that passes it in over half of them is named. All four functionals put every checked deposition from a halide, a carbonyl or RuO4 too far uphill, by about half of its enthalpy's mean size, so a lack of growth, or etching, may be false even where they agree.", "doubt": "In the model all sites are alike, and each fragment and top has the best place that was found, so on this face every site can act as the step's edge, and the terraces have no paths of their own. As the precursor lands, a ligand already lets go of much of its hold on the metal, so its binding includes that, and its first barriers aren't those of the whole molecule. Whether a search finds such a form is partly chance, and can make similar precursors' binding differ by over 2 eV. The precursor's carbon has no sink in the model's main runs, so any that stays shuts the face, and limits the growth by assumption. A lack of deposition by the precursor alone, or a window's upper end, is therefore no sign that it's stable. In the other limit, if its carbon can also become graphite with no barrier, which may be too easy, the precursor alone first goes on depositing at 50 °C in rev-vdW-DF2. Only bare C atoms and chains become graphite, so any other fragments can jam the face, and delay that by over 100 K. IrO2 or IrO3 leaves as fast as its vapour pressure in the model allows at 325 to 650 °C in rev-vdW-DF2; 500 to 650 °C in r²SCAN+rVV10; 325 to 650 °C in optB88-vdW. That rate is an upper bound, and the pressure can be several powers of ten off, so any etching, onset or end of growth there is unsure. Growth counts as self-limited at 225 to 300 °C in rev-vdW-DF2; 250 and 325 °C in r²SCAN+rVV10; 250 and 300 °C in optB88-vdW, though it's unlimited at a lower temperature. Only thresholds tell the two apart, so it may still rise in step with the dose. At 250 °C in rev-vdW-DF2; 250 °C in r²SCAN+rVV10; 250 °C in optB88-vdW the cycles don't settle, but swing, and their mean is given. Such swings need the model's uniform layer, and may not be real. Up to 400 °C the film is etched as IrO3 in only some functionals (100 to 400 °C in RPBE), so that may be their error. At 100 °C that gas's vapour pressure is about 1e-16 Pa in rev-vdW-DF2, 1e-25 Pa in r²SCAN+rVV10, 1e-17 Pa in optB88-vdW and 1e3 Pa in RPBE. In rev-vdW-DF2 at 125 to 475 °C the cycles leave over 1.5 units of adsorbed oxide on each nm². It's crowded by its footprint, a rough rule on which the growth can depend strongly. Whether rev-vdW-DF2 has a window rests on which adsorbates are assumed to crowd each other.", "rev-vdW-DF2": {"outcomes": {"50 °C": "no growth of Ir, with solid C favoured", "75 °C": "unlimited growth, with solid C favoured", "100 °C": "no growth of Ir, with solid C favoured", "125 to 200 °C": "no growth of Ir, with solid IrO2 favoured", "225 to 250 °C": "self-limited growth, with solid C favoured", "275 to 300 °C": "self-limited growth", "325 to 550 °C": "unlimited growth, with solid C favoured", "575 to 650 °C": "etching"}, "°C": [100, 150, 200, 250, 300, 350, 400], "Ir in a cycle": [-0.016, 0, 0.0052, 1.1, 9.6, 9.5, 60], "Ir from the precursor alone, with no sink for its carbon": [45, 0, 0, 0.055, 1.6, 8.5, 66], "Ir from the precursor alone, if its residues can form solids, and its carbon graphite, with no barrier": [45, 0, 0, 0.052, 13, 11, 72], "earlier_cycles_that_did_grow_where_the_last_doesn't,_if_ten_or_more": {"100 °C": 11}, "where_the_layer_swings_from_cycle_to_cycle_so_that_the_last_ones'_mean_is_given": "250 °C", "C left in broken ligands by its first dose": [9.6, 9.9, 16, 16, 13, 11, 11], "at_50_°C_where_the_cycles_give_no_growth": {"left_on_each_nm2": {"O2*": 9.8, "H*": 5.5, "CHCHC*": 2.0, "IrO(CH2CHCH2)*": 1.9}, "most_limiting_step": "Ir(CH2CHCH2)2* → Ir(CH2CHCH2)(CH2CCH2)* + H*, in the dose and purge of Ir(CH2CHCH2)3. Its barrier on the bare face is 0.60 eV. Made ten times faster both ways, it raises the growth a few cycles later from 0.082 to 0.55, the most of 13 tried that pile up no residue. Over the last 20 of 200 more cycles the mean growth is 1.2 with that haste, and 0.083 without."}}, "r²SCAN+rVV10": {"outcomes": {"50 to 75 °C": "unlimited growth, with solid C favoured", "100 to 125 °C": "no growth of Ir, with solid C favoured", "150 to 225 °C": "no growth of Ir, with solid IrO2 favoured", "250 °C": "self-limited growth, with solid C favoured", "275 to 300 °C": "unlimited growth, with solid C favoured", "325 °C": "self-limited growth", "350 to 650 °C": "unlimited growth, with solid C favoured"}, "°C": [100, 150, 200, 250, 300, 350, 400], "Ir in a cycle": [0, 0.015, 0, 3.0, 53, 12, 33], "Ir from the precursor alone, with no sink for its carbon": [13, 340, 3900, 0.0067, 0.67, 4.2, 29], "Ir from the precursor alone, if its residues can form solids, and its carbon graphite, with no barrier": [13, 340, 3900, 0.55, 1100, 22, 53], "still_changing_in_the_last_cycle": "50 to 75 and 125 °C", "earlier_cycles_that_did_grow_where_the_last_doesn't,_if_ten_or_more": {"100 °C": 36}, "where_the_layer_swings_from_cycle_to_cycle_so_that_the_last_ones'_mean_is_given": "250 °C", "C left in broken ligands by its first dose": [10, 10, 10, 11, 16, 13, 13]}, "optB88-vdW": {"outcomes": {"50 °C": "no growth of Ir, with solid IrO2 favoured", "75 °C": "unlimited growth, with solid C favoured", "100 °C": "no growth of Ir, with solid C favoured", "125 to 200 °C": "no growth of Ir, with solid IrO2 favoured", "225 °C": "no growth of Ir, with solid C favoured", "250 °C": "self-limited growth, with solid C favoured", "275 °C": "unlimited growth, with solid C favoured", "300 °C": "self-limited growth", "325 to 625 °C": "unlimited growth, with solid C favoured", "650 °C": "etching"}, "°C": [100, 150, 200, 250, 300, 350, 400], "Ir in a cycle": [0.028, 0, 0, 9.9, 28, 10, 43], "Ir from the precursor alone, with no sink for its carbon": [0.028, 0, 0, 0.026, 2.8, 12, 46], "Ir from the precursor alone, if its residues can form solids, and its carbon graphite, with no barrier": [0.028, 0, 0, 0.026, 9.3, 11, 44], "still_changing_in_the_last_cycle": "50 to 100 °C", "earlier_cycles_that_did_grow_where_the_last_doesn't,_if_ten_or_more": {"100 °C": 60}, "where_the_layer_swings_from_cycle_to_cycle_so_that_the_last_ones'_mean_is_given": "250 °C", "C left in broken ligands by its first dose": [9.1, 9.0, 15, 16, 13, 11, 11], "at_50_°C_where_the_cycles_give_no_growth": {"left_on_each_nm2": {"O2*": 9.8, "H*": 5.5, "IrO(CH2CHCH2)*": 2.8, "CHCHC*": 0.48}, "most_limiting_step": "CH2CHCH2* → CH2CCH2* + H*, in the dose and purge of Ir(CH2CHCH2)3. Its barrier on the bare face is 0.79 eV. Made ten times faster both ways, it raises the growth a few cycles later from 0.058 to 0.1, the most of 10 tried that pile up no residue. Over the last 20 of 200 more cycles the mean growth is 0.18 with that haste, and 0.073 without."}}, "RPBE": {"outcomes": {"50 to 75 °C": "no growth of Ir, with solid C favoured", "100 to 225 °C": "etching, with solid C favoured", "250 to 650 °C": "etching"}, "°C": [100, 150, 200, 250, 300, 350, 400], "Ir in a cycle": [-0.42, -1.9, -7.8, -430, -4600, -12000, -23000], "Ir from the precursor alone, with no sink for its carbon": [0, 0, 0, 0.21, 1.9, 6.4, 9.0], "Ir from the precursor alone, if its residues can form solids, and its carbon graphite, with no barrier": [0, 0, 0, 0.25, 4.7, 13, 70], "still_changing_in_the_last_cycle": "50 to 75 °C", "earlier_cycles_that_did_grow_where_the_last_doesn't,_if_ten_or_more": {"75 °C": 26}, "C left in broken ligands by its first dose": [8.2, 9.7, 9.9, 9.7, 9.6, 10, 11], "at_75_°C_where_the_cycles_give_no_growth": {"left_on_each_nm2": {"O2*": 9.0, "CHCHC*": 3.3, "H*": 0.29}, "most_limiting_step": "None was confirmed. Making CH2CHCH2* → CH2CCH2* + H* ten times faster both ways raises the growth a few cycles later from 0.0056 to 0.021, the most of 18 tried that pile up no residue, but that gain fades. Over the last 20 of 200 more cycles the mean growth is 0.0066 with that haste, and -0.02 without. No other step was followed so long."}}, "rev-vdW-DF2, if every adsorbate crowds every other": {"50 to 150 °C": "no growth of Ir, with solid IrO2 favoured", "175 to 225 °C": "no growth of Ir, with solid C favoured", "250 °C": "no growth of Ir, with solid IrO2 favoured", "275 to 575 °C": "unlimited growth, with solid C favoured", "600 to 650 °C": "etching"}}, "one_simulated_cycle": {"about": "Cycle 3 of rev-vdW-DF2's simulation at 300 °C, on each nm². Only the largest amounts are given.", "doses": [{"dose": "Ir(CH2CHCH2)3", "gases_given_off_less_taken_up": {"CH2CCH2(g)": 16, "Ir(CH2CHCH2)3(g)": -9.6, "H2O(g)": 8.1, "H2(g)": 7.8, "CH3CHCH2(g)": 6.7, "CO(g)": 2.3, "C2H2(g)": 1.6}, "left_after_its_purge": {"C2*": 2.8, "CHCHC*": 2.3, "O*": 0.73, "H*": 0.33, "CHC*": 0.23, "CHCC*": 0.089}}, {"dose": "O2", "gases_given_off_less_taken_up": {"O2(g)": -19, "CO2(g)": 12, "H2O(g)": 2.6, "CO(g)": 1.5, "IrO3(g)": 0.02}, "left_after_its_purge": {"IrO3*": 2.4, "IrO2*": 1.4, "O*": 1.2}}]}, "simulated_window_up_to_400_°C": {"rev-vdW-DF2": "275 to 300 °C", "r²SCAN+rVV10": "325 °C", "optB88-vdW": "300 °C", "RPBE": "none", "agreement": "The functionals disagree on whether there is one.", "rev-vdW-DF2, if every adsorbate crowds every other": "none", "what the precursor's own deposition leaves of each window if its carbon can also become graphite with no barrier": {"rev-vdW-DF2": "275 °C", "r²SCAN+rVV10": "none", "optB88-vdW": "none"}, "caveat": "Within rev-vdW-DF2's window, a long dose of the precursor by itself favours solid C. It might go on decomposing on that solid, which the model can't show, so a real window may end far lower.", "solids_within_a_cycle": "At 300 °C rev-vdW-DF2 favours solid C after Ir(CH2CHCH2)3, by 1.21 eV an atom; and IrO2 after O2, by 0.42 eV an atom. The model keeps such atoms on top, for another dose to remove, so a real film may be less pure, or that solid.", "self-limited growth, without the window's other conditions": {"rev-vdW-DF2": "225 to 300 °C", "r²SCAN+rVV10": "250 and 325 °C", "optB88-vdW": "250 and 300 °C", "RPBE": "none"}}}